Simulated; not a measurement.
{"material": "HfO2 with Al on 6.25% of the cation sites and Mo on 3.12% of the cation sites, stress-free", "series": ["Fluorite oxides with 2 Al on cation sites and 1 Mo on cation sites, in a cell of 32 formula units, stress-free: the host changes", "HfO2 with 2 X on cation sites and 1 Mo on cation sites, in a cell of 32 formula units, stress-free: the element X changes", "HfO2 with 2n Al on cation sites and n Mo on cation sites, in a cell of 32 formula units, stress-free: the number n changes"], "method": "Plane-wave PAW DFT in our DFT code, with static nuclei, in a neutral periodic cell of 32 formula units, Hf29Al2MoO64. Structures were searched with the learned potential PET-MAD, which also proposed the steps, and relaxed on r²SCAN+rVV10's forces at the k-point (¼, ¼, ¼). Values in r²SCAN, PBEsol and LDA are each relaxed again in that functional, on its own lattice, and HSE06's are single points on the r²SCAN+rVV10 structures. Energies, gaps and charges are taken on four k-points that include Γ, after a search for lower electronic states, which also tries spin in the main method, and in the others if the gap is narrow. A gap is between the last filled and the first empty level there, a defect's included. The smooth cutoff is centred at 570 eV, or 510 eV in HSE06. The cell's edges are free and its angles held, but for the monoclinic phase's own. The polar phase's long axis is a, its polar and spacer layers alternate along b, and its polar axis is c. Space groups are those of the pure oxides. Each phase was tested for a plateau by relaxing its atoms further, towards 0.001 eV/Å, and then its cell if they moved, and any fall of over 0.5 meV per formula unit was kept. The cations are in one fixed quasi-random arrangement. Coordinations are Hoppe's effective ones, with their weighted bond lengths. The search for the tetragonal phase leans against forms in which Hf and Zr lose their eighth bond, and of two searches for a sevenfold phase, one that keeps it whole is preferred to one that half collapses. Two cells' levels are lined up by the mean electrostatic potential at their O atoms. There is no vibrational, surface or interface energy.", "known_errors": ["The checks against measurements give mean differences, for r²SCAN+rVV10 unless another method is named. Our marks were set beforehand. A value's is in brackets, and changes between compositions or stresses have to be within 50% of their size, with 80% going the right way.", "The polar phase's lattice constants, against measured ones of HfO2 with Ce, Y or Zr and of ZrO2: 0.6% off on 16 values (mark 1%). This met our marks.", "The HSE06 gap, against a film of Hf0.5Zr0.5O2: 6% too high on 1 value (mark 10%). This met our marks.", "The tetragonal phase's energy over the monoclinic's at 0 K, against the heats of that change in hot HfO2 and ZrO2: 28% too high on 2 values (mark 30%); the change is 98% off. This missed our marks.", "Whether the dopants with which one lab found a high remanent polarisation (Y, La, Sr, Ba, Nd, Sm and Er) favour polar over monoclinic HfO2, at 6.25%, more than those with a low one (Al, Ga, In, Mg, Co and Ni): 42 of 42 pairs go the right way. This met our marks. The order within either group wasn't tested.", "Which way HfO2's phases move with more Y, Sr, Ba, Mg or Ce, against experiment: 5 of 6 go the right way. This met our marks. The wrong one is Mg's.", "Other dopants weren't checked, nor the effects of vacancies or strain.", "VASP's r²SCAN+rVV10 differs by 6% on 23 energies (of 36 meV per formula unit on average).", "In undoped crystals, on 33 energies (of 47 meV per formula unit on average), the differences from the RPA are 6% for r²SCAN+rVV10, 33% for r²SCAN, 13% for PBEsol, 35% for LDA and 50% for HSE06.", "A doped cell's stress-free phases are searched twice, the second time harder. So a lower form may remain.", "Another quasi-random arrangement of the dopants changed 84 energies between phases by 24% on average, and 28 meV per formula unit at most."], "doubts": ["Some of these results are doubtful; see the notes after them."], "energy_over_the_polar_phase_meV_per_formula_unit": {"monoclinic (P2₁/c)": {"r²SCAN+rVV10": -40.3, "r²SCAN": -56.2, "PBEsol": -55.6, "LDA": -45.6, "HSE06": -64.9, "methods_agree_on_the_sign": "yes"}, "antipolar orthorhombic (Pbca)": {"r²SCAN+rVV10": -3.2, "r²SCAN": 4.1, "PBEsol": -1.7, "LDA": -6.0, "HSE06": 7.5, "methods_agree_on_the_sign": "no"}, "tetragonal (P4₂/nmc)": {"r²SCAN+rVV10": 17.8, "r²SCAN": 11.0, "PBEsol": 17.2, "LDA": 20.1, "HSE06": 4.0, "methods_agree_on_the_sign": "yes"}, "non-polar orthorhombic (Pbcn)": {"r²SCAN+rVV10": 28.4, "r²SCAN": -9.6, "PBEsol": 28.5, "LDA": 80.9, "HSE06": -31.0, "methods_agree_on_the_sign": "no"}}, "lowest_of_these": {"r²SCAN+rVV10": "monoclinic", "r²SCAN": "monoclinic", "PBEsol": "monoclinic", "LDA": "monoclinic", "HSE06": "monoclinic"}, "r²SCAN+rVV10_over_the_polar_phase_in_two_other_quasi_random_arrangements_searched_once_meV_per_formula_unit": [{"monoclinic": -51.8, "antipolar": -14.3, "Pbcn": 14.8}, {"monoclinic": -33.6, "antipolar": 14.6, "tetragonal": 23.3, "Pbcn": 26.8}], "changes": {"from": "HfO2, stress-free", "the monoclinic (P2₁/c) phase's energy over the polar phase's, in meV per formula unit": {"r²SCAN+rVV10": 3.9, "r²SCAN": 5.5, "PBEsol": 5.2, "LDA": 4.0, "HSE06": 4.4, "methods_agree_on_the_sign": "yes"}, "the antipolar orthorhombic (Pbca) phase's energy over the polar phase's, in meV per formula unit": {"r²SCAN+rVV10": 16.6, "r²SCAN": 20.1, "PBEsol": 15.0, "LDA": 12.6, "HSE06": 20.9, "methods_agree_on_the_sign": "yes"}, "the tetragonal (P4₂/nmc) phase's energy over the polar phase's, in meV per formula unit": {"r²SCAN+rVV10": -63.5, "r²SCAN": -71.7, "PBEsol": -58.1, "LDA": -48.2, "HSE06": -73.2, "methods_agree_on_the_sign": "yes"}, "the non-polar orthorhombic (Pbcn) phase's energy over the polar phase's, in meV per formula unit": {"r²SCAN+rVV10": -37.5, "r²SCAN": -30.0, "PBEsol": -34.1, "LDA": -42.1, "HSE06": -26.9, "methods_agree_on_the_sign": "yes"}, "the polar phase's gap, in eV": {"r²SCAN+rVV10": -2.8, "r²SCAN": -2.78, "PBEsol": -2.46, "LDA": -2.45, "HSE06": -2.95, "methods_agree_on_the_sign": "yes"}, "the polar phase's last filled and first empty levels, in eV": {"HSE06": [0.13, -2.83]}}, "phases": {"polar orthorhombic (Pca2₁)": {"search": "PET-MAD relaxed 51 starts, of which 51 kept this phase, and r²SCAN+rVV10 refined 2.", "r²SCAN+rVV10": {"a_b_c_A": [5.239, 4.984, 5.024], "volume_per_cation_site_A3": 32.8, "by_element": {"Al": {"coordination": 5.6, "bond_A": 1.962, "bader_charge_e": 2.6}, "Hf": {"coordination": 6.6, "bond_A": 2.123, "bader_charge_e": 2.73}, "Mo": {"coordination": 5.5, "bond_A": 1.921, "bader_charge_e": 2.86}, "O": {"coordination": 3.3, "bond_A": 2.102, "bader_charge_e": -1.36}}, "mean_anion_shifts_from_fluorite_A": {"tetragonal_along_a": 0.375, "polar_along_c": 0.252, "antipolar_along_c": 0.279}, "rms_shift_from_the_pure_phase_A": 0.12}, "r²SCAN": {"a_b_c_A": [5.277, 4.999, 5.042]}, "PBEsol": {"a_b_c_A": [5.235, 4.985, 5.023]}, "LDA": {"a_b_c_A": [5.181, 4.944, 4.978]}, "gap_eV": {"r²SCAN+rVV10": 2.18, "r²SCAN": 2.2, "PBEsol": 1.92, "LDA": 1.92, "HSE06": 3.19}}, "monoclinic (P2₁/c)": {"search": "PET-MAD relaxed 51 starts, of which 51 kept this phase, and r²SCAN+rVV10 refined 2.", "r²SCAN+rVV10": {"a_b_c_A": [5.281, 5.071, 5.128], "angles_deg": [90.0, 90.0, 99.0], "volume_per_cation_site_A3": 33.91, "by_element": {"Al": {"coordination": 5.2, "bond_A": 1.937, "bader_charge_e": 2.6}, "Hf": {"coordination": 6.6, "bond_A": 2.118, "bader_charge_e": 2.72}, "Mo": {"coordination": 5.7, "bond_A": 1.935, "bader_charge_e": 2.85}, "O": {"coordination": 3.3, "bond_A": 2.1, "bader_charge_e": -1.36}}}, "r²SCAN": {"a_b_c_A": [5.311, 5.091, 5.128], "angles_deg": [90.0, 90.0, 99.1]}, "PBEsol": {"a_b_c_A": [5.278, 5.073, 5.13], "angles_deg": [90.0, 90.0, 99.3]}, "LDA": {"a_b_c_A": [5.219, 5.025, 5.096], "angles_deg": [90.0, 90.0, 99.3]}, "gap_eV": {"r²SCAN+rVV10": 2.05, "r²SCAN": 2.09, "PBEsol": 1.78, "LDA": 1.76, "HSE06": 3.03}, "last_filled_and_first_empty_levels'_shifts_from_the_polar_phase_eV": {"HSE06": [0.07, -0.09]}}, "antipolar orthorhombic (Pbca)": {"search": "PET-MAD relaxed 51 starts, of which 51 kept this phase, and r²SCAN+rVV10 refined 2.", "r²SCAN+rVV10": {"a_b_c_A": [5.19, 4.962, 5.03], "volume_per_cation_site_A3": 32.38, "by_element": {"Al": {"coordination": 5.4, "bond_A": 1.964, "bader_charge_e": 2.6}, "Hf": {"coordination": 6.8, "bond_A": 2.13, "bader_charge_e": 2.73}, "Mo": {"coordination": 6.2, "bond_A": 1.96, "bader_charge_e": 2.85}, "O": {"coordination": 3.4, "bond_A": 2.108, "bader_charge_e": -1.36}}}, "r²SCAN": {"a_b_c_A": [5.2, 4.977, 5.046]}, "PBEsol": {"a_b_c_A": [5.189, 4.963, 5.028]}, "LDA": {"a_b_c_A": [5.148, 4.921, 4.983]}, "gap_eV": {"r²SCAN+rVV10": 2.27, "r²SCAN": 2.27, "PBEsol": 2.0, "LDA": 2.0, "HSE06": 3.29}, "last_filled_and_first_empty_levels'_shifts_from_the_polar_phase_eV": {"HSE06": [-0.1, 0.0]}}, "tetragonal (P4₂/nmc)": {"search": "PET-MAD relaxed 51 starts, of which 51 kept this phase, and r²SCAN+rVV10 refined 7.", "r²SCAN+rVV10": {"a_b_c_A": [5.225, 5.051, 5.034], "volume_per_cation_site_A3": 33.21, "by_element": {"Al": {"coordination": 4.0, "bond_A": 1.799, "bader_charge_e": 2.59}, "Hf": {"coordination": 6.3, "bond_A": 2.118, "bader_charge_e": 2.73}, "Mo": {"coordination": 4.9, "bond_A": 1.86, "bader_charge_e": 2.87}, "O": {"coordination": 3.0, "bond_A": 2.08, "bader_charge_e": -1.36}}, "rms_shift_from_the_pure_phase_A": 0.31, "share_of_Hf_and_Zr_with_eight_bonds_of_those_that_vacancies_allow": 0.41}, "r²SCAN": {"a_b_c_A": [5.253, 5.075, 5.047]}, "PBEsol": {"a_b_c_A": [5.224, 5.06, 5.036]}, "LDA": {"a_b_c_A": [5.147, 4.99, 4.998]}, "gap_eV": {"r²SCAN+rVV10": 2.62, "r²SCAN": 2.61, "PBEsol": 2.3, "LDA": 2.3, "HSE06": 3.64}, "last_filled_and_first_empty_levels'_shifts_from_the_polar_phase_eV": {"HSE06": [-0.16, 0.3]}}, "non-polar orthorhombic (Pbcn)": {"search": "PET-MAD relaxed 51 starts, of which 51 kept this phase, and r²SCAN+rVV10 refined 2.", "r²SCAN+rVV10": {"a_b_c_A": [5.667, 4.871, 5.161], "volume_per_cation_site_A3": 35.62, "by_element": {"Al": {"coordination": 5.9, "bond_A": 1.955, "bader_charge_e": 2.6}, "Hf": {"coordination": 5.8, "bond_A": 2.077, "bader_charge_e": 2.73}, "Mo": {"coordination": 5.5, "bond_A": 1.899, "bader_charge_e": 2.91}, "O": {"coordination": 2.8, "bond_A": 2.057, "bader_charge_e": -1.37}}}, "r²SCAN": {"a_b_c_A": [5.701, 4.871, 5.181]}, "PBEsol": {"a_b_c_A": [5.673, 4.873, 5.16]}, "LDA": {"a_b_c_A": [5.589, 4.854, 5.104]}, "gap_eV": {"r²SCAN+rVV10": 2.47, "r²SCAN": 2.48, "PBEsol": 2.23, "LDA": 2.24, "HSE06": 3.46}, "last_filled_and_first_empty_levels'_shifts_from_the_polar_phase_eV": {"HSE06": [-0.28, 0.0]}}}, "r²SCAN+rVV10_structure_of_the_polar_phase": {"cell_A": [[10.479, 0.0, 0.0], [0.0, 9.968, 0.0], [0.0, 0.0, 10.049]], "fractional_positions": {"Al": "0.0291 0.9957 0.0135; 0.5324 0.4958 0.5146", "Hf": "0.0178 0.0125 0.4959; 0.9830 0.2361 0.2417; 0.9832 0.2368 0.7512; 0.0144 0.5105 0.9992; 0.0076 0.5086 0.5024; 0.9797 0.7475 0.2535; 0.9839 0.7497 0.7563; 0.2358 0.0112 0.2477; 0.2292 0.0066 0.7519; 0.2598 0.2380 0.9926; 0.2701 0.2463 0.5008; 0.2335 0.5081 0.7462; 0.2715 0.7452 0.9941; 0.2611 0.7417 0.5008; 0.5112 0.0092 0.0025; 0.5151 0.0066 0.4986; 0.4900 0.2485 0.2598; 0.4837 0.2430 0.7488; 0.5179 0.5097 0.9936; 0.4838 0.7391 0.2492; 0.4847 0.7335 0.7379; 0.7347 0.0095 0.2444; 0.7307 0.0103 0.7509; 0.7655 0.2402 0.9981; 0.7682 0.2418 0.4980; 0.7272 0.5080 0.2541; 0.7363 0.5090 0.7493; 0.7689 0.7483 0.9997; 0.7612 0.7435 0.5039", "Mo": "0.2288 0.5095 0.2489", "O": "0.1364 0.1458 0.1250; 0.1184 0.1503 0.3737; 0.1352 0.1455 0.6250; 0.1060 0.1358 0.8799; 0.0688 0.4155 0.1842; 0.1859 0.4171 0.4148; 0.0692 0.4067 0.6729; 0.1808 0.4094 0.9261; 0.1462 0.6377 0.1326; 0.1034 0.6409 0.3752; 0.1335 0.6443 0.6261; 0.1170 0.6473 0.8792; 0.0682 0.9093 0.1759; 0.1824 0.9100 0.4234; 0.0675 0.9094 0.6727; 0.1784 0.9108 0.9331; 0.3849 0.1229 0.1274; 0.3669 0.1118 0.3756; 0.3832 0.1046 0.6242; 0.3601 0.1049 0.8751; 0.3084 0.3615 0.1858; 0.4360 0.3544 0.4351; 0.3147 0.3384 0.6815; 0.4289 0.3417 0.9305; 0.3842 0.6036 0.1183; 0.3338 0.6173 0.3503; 0.3911 0.5984 0.6016; 0.3684 0.6050 0.8647; 0.3209 0.8473 0.1698; 0.4290 0.8396 0.4271; 0.3143 0.8351 0.6805; 0.4334 0.8407 0.9225; 0.6359 0.1456 0.1253; 0.6175 0.1440 0.3745; 0.6336 0.1452 0.6240; 0.6062 0.1436 0.8763; 0.5651 0.4091 0.1726; 0.6788 0.4070 0.4320; 0.5670 0.4103 0.6795; 0.6835 0.4099 0.9260; 0.6353 0.6471 0.1251; 0.5923 0.6266 0.3782; 0.6349 0.6370 0.6209; 0.6179 0.6487 0.8717; 0.5642 0.9114 0.1808; 0.6807 0.9075 0.4242; 0.5658 0.9055 0.6732; 0.6806 0.9146 0.9329; 0.8939 0.0987 0.1083; 0.8682 0.1057 0.3664; 0.8846 0.1039 0.6186; 0.8499 0.1234 0.8600; 0.8174 0.3393 0.1802; 0.9344 0.3407 0.4240; 0.8208 0.3447 0.6722; 0.9334 0.3457 0.9288; 0.8885 0.6083 0.1274; 0.8541 0.6091 0.3780; 0.8858 0.6100 0.6283; 0.8676 0.6110 0.8774; 0.8137 0.8390 0.1823; 0.9309 0.8426 0.4312; 0.8142 0.8400 0.6831; 0.9347 0.8572 0.9330"}}, "notes_on_the_results": {"doubts": ["The cell that is listed as tetragonal is so only on average. It has distorted with the cell's own period, and only 41% of the Hf and Zr that could have eight bonds keep them. An undistorted tetragonal phase would lie higher."]}, "run_times": ["one phase's search with PET-MAD, and its r²SCAN+rVV10 relaxations in our DFT code, 20 runs (96 atoms): 184 to 1,083 s each on 8 vCPUs (AMD EPYC, AMD EPYC 9755, Intel Xeon).", "tighter r²SCAN+rVV10 relaxations of the phases in our DFT code, 14 runs (96 atoms): 64 to 123 s each on 8 vCPUs (AMD EPYC 9755).", "r²SCAN+rVV10 single points in our DFT code, with a search for lower electronic states and Bader charges (96 atoms): 2,203 s on 8 vCPUs (AMD EPYC 9755).", "the phases, bands and saddle relaxed again in r²SCAN, in our DFT code, with steps from PET-MAD (96 atoms): 2,675 s on 8 vCPUs (AMD EPYC 9755).", "tighter r²SCAN relaxations of the phases in our DFT code (96 atoms): 447 s on 8 vCPUs (AMD EPYC 9755).", "r²SCAN single points in our DFT code, with a search for lower electronic states (96 atoms): 1,105 s on 8 vCPUs (AMD EPYC 9755).", "the phases, bands and saddle relaxed again in PBEsol, in our DFT code, with steps from PET-MAD (96 atoms): 1,852 s on 8 vCPUs (AMD EPYC 9755).", "tighter PBEsol relaxations of the phases in our DFT code (96 atoms): 310 s on 8 vCPUs (AMD EPYC 9755).", "PBEsol single points in our DFT code, with a search for lower electronic states (96 atoms): 275 s on 8 vCPUs (AMD EPYC 9755).", "the phases, bands and saddle relaxed again in LDA, in our DFT code, with steps from PET-MAD (96 atoms): 3,077 s on 8 vCPUs (AMD EPYC 9755).", "tighter LDA relaxations of the phases in our DFT code (96 atoms): 397 s on 8 vCPUs (AMD EPYC 9755).", "LDA single points in our DFT code, with a search for lower electronic states (96 atoms): 323 s on 8 vCPUs (AMD EPYC 9755).", "HSE06 single points in our DFT code, with a search for lower electronic states, 2 runs (96 atoms): 79 to 115 s each on one H100.", "r²SCAN+rVV10 single points in our DFT code, with a search for lower electronic states, 2 runs (96 atoms): 375 to 383 s each on 8 vCPUs (AMD EPYC 9755, Intel Xeon 6975P-C)."]}